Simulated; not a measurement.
{"formula": "Zr2O", "space_group": "P4_2/mnm", "property": "Bader charges", "method": {"name": "r²SCAN, with Bader's analysis of the density", "program": "our DFT code", "known_error": "In our tests on over 100 crystals, our DFT code's and VASP's mean charges of an element differed by 0.01 e in the median, and by about 0.3 e at most, in perchlorates, where our DFT code's match a calculation with all the electrons."}, "notes": ["A Bader charge is not an oxidation state: in a salt it's usually smaller, and in an alloy it also counts how the atoms share the space.", "Our own script averages the atoms' charges, and gives any maximum of the density on a bond between two like atoms of a non-metal or metalloid to those atoms.", "Electrons between the atoms, as in an electride, count as an atom's unless the density has a maximum there."], "structure": {"cell": {"a": 5.406, "c": 3.29}, "sites": [["Zr", "4f", 0.2889, 0.2889, 0], ["O", "2a", 0, 0, 0]], "relaxed_in": "r²SCAN", "starting_structure": "a calculated one from the Alexandria database"}, "values": {"mean_charges_e": {"Zr": 0.75, "O": -1.5}, "mean_basin_volumes_Å3": {"Zr": 18.9, "O": 10.3}}, "ground_state": {"method": "r²SCAN", "program": "our DFT code", "energy_above_hull_meV_per_atom": 58, "magnetic_order": "none"}, "notes_on_the_results": {"notes": ["The remaining notes are on the crystal's structure and ground state.", "The crystal lies 58 meV per atom above another structure of this formula, one from OQMD in space group P-31m."]}, "run_times": {"this_property": ["Our DFT code, r²SCAN single point with Bader charges (6 atoms, 882 k-points): 12 s on 4 vCPUs (AMD EPYC)."]}}